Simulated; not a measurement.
{"molecule": "c-C5F10", "what": "The cross section and rate for the ionisation of decafluorocyclopentane by electrons, with its polarisability, in the gas", "formula": "C5F10", "smiles": "FC1(F)C(F)(F)C(F)(F)C(F)(F)C1(F)F", "about": "Each species is calculated as one molecule in vacuum, in its lowest form found. Molecules are chosen to fill series, and some have never been made.", "series": ["The ions of (CF2)ₙ, from the carbene to the rings, in the gas"], "method": {"structure": "The lowest form found of the neutral, a singlet, from starts that the learned potential OrbMol-v2 proposed. It was relaxed in ωB97X-D3(BJ), in PySCF.", "cross_section": "The binary-encounter-Bethe (BEB) model of Kim and Rudd (Phys. Rev. A 50, 3954), a formula with no fitted constant, on the binding and kinetic energies of Hartree–Fock orbitals from PySCF 2.15.1. Those are in def2-TZVP. The level with the largest share (99%) of the orbital that ωB97X-D3(BJ)'s ion lacks is moved to ωB97M-V's vertical ionisation energy, as is any that lies above that, and the others keep Hartree–Fock's energies, which are often too deep. The rates depend strongly on those levels, so they're rougher than the peak. It's the total over all the ions that a collision gives, but leaves out excitation followed by autoionisation. Orbitals of like energies are listed together.", "on_G₀W₀'s_levels": "The same sum, on ωB97X-D3(BJ)'s orbitals in that basis, with their binding energies from PySCF's G₀W₀ (density-fitted, by analytic continuation), and with no level moved. Each estimates a band of the photoelectron spectrum, without spin–orbit coupling, though beyond about 20 eV a real band often breaks up into satellites. Levels that DFT puts deeper than 40 eV only keep DFT's energies, and are marked so. A level's make-up is Löwdin's, in the free atoms' orbitals.", "dipole_and_polarisability": "ωB97M-V without its VV10 term, in PySCF, with all electrons in x2c-TZVPPall and diffuse functions. The polarisability is the electronic part alone, from the dipole in small static fields."}, "checks_against_measurements": ["On 13 measured peak cross sections of main-group molecules (etchants, CO2 and halides of Si, Ga, Ge and Sn), BEB on Hartree–Fock's levels is off by a mean of 1.54 Å² (20.6%), and it misses the limits that were set beforehand (20% in values, 50% in their differences, and 85% of those with the right sign). Its mean signed error is -9.8%, and its largest is 3.71 Å². Its differences between related molecules are 38% off, and 10 of the 11 that are clearly not zero have the right sign. On those 13, BEB on G₀W₀'s levels is off by 22.7%, and misses the limits too. On 7 more (alcohols, oxides of nitrogen and C2H2), which are too few to judge, the two are off by 12.5% and 20.6%, or 16.1% and 19.5% with a rough value for SiMe4.", "The rates, and the cross sections away from the peak, aren't checked.", "On 240 measured photoelectron bands up to 20 eV, of 50 small closed-shell molecules with no metal (matched in order), G₀W₀ is off by a mean of 0.24 eV (1.6%) and at most 1.0 eV, which passes the limit of 3% that was set beforehand. On 58 measured first bands of closed shells, many with heavy atoms, G₀W₀ is off by a mean of 0.15 eV (1.3%) and at most 0.5 eV, which passes the limit of 3% that was set beforehand. Radicals' aren't checked.", "On 16 measured polarisabilities (of hydrides, halides, three metallocenes and OsO4), ωB97M-V is off by a mean of 0.31 Å³ (3.6%), which passes the limit of 6% that was set beforehand, as do its trends. Its mean signed error is -2.2%, and its largest is 0.93 Å³. Its differences between related molecules are 11% off, and 23 of the 23 that are clearly not zero have the right sign."], "doubts": ["Some of these results are doubtful; see the notes after them."], "vertical_ionisation_energy_eV": {"ωB97M-V": 12.69, "PBE0-D3(BJ)": 12.35, "r²SCAN-D4": 11.75, "B2GP-PLYP-D3(BJ)": 12.75}, "Hartree–Fock_orbitals_[binding_eV,kinetic_eV,electrons]": [[14.9, 73.0, 4, "moved to the ionisation energy"], [17.4, 79.6, 4], [18.7, 94.1, 8], [19.2, 91.5, 4], [19.4, 81.0, 2], [19.8, 89.1, 6], [20.4, 85.3, 10], [20.7, 83.3, 2], [21.8, 80.8, 4], [22.5, 76.8, 4], [23.2, 71.2, 6], [23.9, 67.1, 4], [24.2, 68.7, 2], [25.8, 69.9, 4], [28.9, 66.5, 4], [32.9, 54.5, 2], [45.4, 105.2, 10], [47.0, 96.2, 8], [47.8, 89.3, 2], [312.8, 436.3, 10], [717.7, 1013.4, 20]], "BEB_cross_section_Å²": {"15 eV": 0.206, "20 eV": 0.852, "30 eV": 4.83, "50 eV": 10.6, "70 eV": 13.4, "100 eV": 15.0, "200 eV": 14.4, "500 eV": 9.8, "1000 eV": 6.32}, "its_peak": {"eV": 126, "Å²": 15.2}, "BEB_rate_coefficient_for_Maxwellian_electrons_m³_per_s": {"kT = 2 eV": {"value": 2.9e-17, "with_the_methods'_highest_and_lowest_ionisation_energies": [2.8e-17, 4.8e-17]}, "kT = 3 eV": {"value": 4.2e-16, "with_the_methods'_highest_and_lowest_ionisation_energies": [4.1e-16, 5.6e-16]}, "kT = 5 eV": {"value": 5e-15, "with_the_methods'_highest_and_lowest_ionisation_energies": [5e-15, 5.8e-15]}, "kT = 10 eV": {"value": 4.8e-14, "with_the_methods'_highest_and_lowest_ionisation_energies": [4.8e-14, 5.1e-14]}}, "on_G₀W₀'s_levels": {"G₀W₀_levels_[binding_eV,kinetic_eV,electrons,make-up]": [[13.2, 78.8, 4, "60% F 2p, 32% C 2p"], [15.4, 85.0, 4, "76% F 2p"], [16.1, 96.3, 6, "99% F 2p"], [16.4, 94.7, 4, "100% F 2p"], [17.0, 88.3, 10, "97% F 2p"], [17.7, 85.0, 10, "96% F 2p"], [18.0, 82.8, 2, "96% F 2p"], [19.8, 83.4, 4, "81% F 2p"], [20.5, 73.3, 8, "70% F 2p, 23% C 2p"], [21.3, 69.2, 6, "63% F 2p, 27% C 2p"], [21.9, 70.3, 2, "64% F 2p, 24% C 2p"], [23.1, 70.5, 4, "50% F 2p, 25% C 2p"], [25.5, 69.5, 4, "30% C 2s, 29% F 2p"], [28.7, 56.0, 2, "38% C 2p, 34% C 2s"], [39.0, 106.5, 8, "83% F 2s"], [39.5, 101.9, 2, "77% F 2s, 20% C 2p"], [40.2, 86.8, 2, "67% F 2s, 27% C 2s", "DFT's"], [40.7, 95.2, 8, "72% F 2s"], [286.0, 435.7, 10, "99% C 1s", "DFT's"], [675.7, 1012.8, 20, "100% F 1s", "DFT's"]], "BEB_cross_section_Å²": {"15 eV": 0.135, "20 eV": 1.7, "30 eV": 7.0, "50 eV": 13.6, "70 eV": 16.5, "100 eV": 18.1, "200 eV": 16.9, "500 eV": 11.4, "1000 eV": 7.29}, "its_peak": {"eV": 118, "Å²": 18.3}, "BEB_rate_coefficient_for_Maxwellian_electrons_m³_per_s": {"kT = 2 eV": 3.5e-17, "kT = 3 eV": 6.1e-16, "kT = 5 eV": 7.6e-15, "kT = 10 eV": 6.7e-14}, "agreement": "Its first level, at 13.18 eV, is 4% above ωB97M-V's vertical ionisation energy without its spin–orbit shift. Its peak is 20% above that on Hartree–Fock's levels, and its rate at kT = 3 eV is 46% above theirs."}, "in_ωB97M-V": {"dipole_moment_D": 0.06, "mean_polarisability_Å³": 9.78}, "atoms_in_ωB97X-D3(BJ)_Å": "F 0.000 0.000 0.000; C 0.261 0.142 -1.317; F -0.763 0.758 -1.916; C 0.553 -1.258 -1.919; F -0.329 -2.183 -1.524; F 0.539 -1.163 -3.264; C 2.005 -1.579 -1.451; F 2.630 -2.397 -2.308; F 1.957 -2.157 -0.238; C 2.731 -0.181 -1.345; F 3.347 -0.064 -0.159; F 3.634 -0.048 -2.327; C 1.605 0.913 -1.480; F 1.738 1.877 -0.561; F 1.651 1.459 -2.708", "notes_on_the_results": {"doubts": ["ωB97M-V probably spreads the hole over the fluorines too widely. For 112 smaller fluorides where r²SCAN is similarly low, its vertical ionisation energy was a median 0.31 eV (2%) below CCSD(T)'s, and mostly 0.1 to 0.5 eV."]}, "run_times": ["ωB97X-D3(BJ) relaxations of a neutral species, with its vibrations, and its single points in four functionals and with spin–orbit coupling, and its ions at that structure, its Hartree–Fock orbitals and its dipole in small fields, in PySCF (15 atoms): 1,168 s on 16 vCPUs (AMD EPYC).", "ωB97X-D3(BJ) single points of a neutral and its cation, with the neutral's Hartree–Fock orbitals and G0W0 levels, in PySCF (15 atoms): 213 s on 16 vCPUs (AMD EPYC)."]}